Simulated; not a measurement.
{"molecule": "Ti(NEtMe)", "what": "How (ethylmethylamido)titanium ionises, takes up an electron and breaks into ions, in the gas", "formula": "C3H8NTi", "ligands": {"NEtMe": "ethylmethylamido"}, "about": "Each species is calculated as one molecule in vacuum, in its lowest form found. Molecules are chosen to fill series, and some have never been made.", "series": ["The ions of M(NEtMe), in the gas", "The ions of TiX, in the gas", "The ions of TiClₙ(NEtMe), in the gas", "The ions of Ti(NEtMe)ₙ, in the gas", "Ions by the loss of NEtMe from M(NEtMe), in the gas", "Ions by the loss of X from TiX, in the gas", "Ions by the loss of NEtMe from TiClₙ(NEtMe), in the gas", "Ions by the loss of NEtMe from Ti(NEtMe)ₙ, in the gas"], "method": {"program": "PySCF 2.15.1, with density fitting. Our own code converges most of its orbitals, by direct minimisation, moves the atoms, and does some of its sums in a faster order.", "structures": "Relaxed in ωB97X-D3(BJ) and def2-TZVP (def2-SVP on C and H past 12 atoms), with core potentials beyond Kr, and with diffuse s and p functions for an anion. Differences of its forces gave the harmonic vibrations. Hirshfeld's charges and spins rest on spherical, spin-restricted Hartree–Fock atoms in their ground configurations, with fractional fillings.", "search": "A neutral's shapes, conformers and spins were searched with the learned potential OrbMol-v2, and then with DFT. Each ion was relaxed in its likely spins, first in def2-SVP, from the neutral's structure, from forms that the potential proposed and, with up to 8 atoms, from stretched and bent ones. It's the lowest form that any start reached, even if its bonds changed. Other isomers weren't searched for, and may lie lower.", "energies": "Differences of single points on those structures, with all electrons and scalar relativity (X2C), in x2c-TZVPPall with diffuse s, p and d functions (on H, x2c-TZVPall with a diffuse s). Each electronic state is the lowest found in ωB97X-D3(BJ), and the other methods start from it. Open shells are unrestricted, and so is a singlet where that was found to lower it. The main method is ωB97M-V, whose VV10 term is added after convergence, and B2GP-PLYP is a double hybrid. Each species has the spin that is lowest in ωB97M-V, unless all three other functionals put another lower. PBE0, and r²SCAN more so, tend to spread a hole or an extra electron too widely, which makes such ions too stable. An anion counts only if it holds its electron, in ωB97M-V and at its own structure, since the energy of one that doesn't depends on the basis.", "CCSD(T)": "On BHandHLYP's determinant of the same state, in x2c-QZVPPall with diffuse s to f functions (on H, x2c-TZVPPall with diffuse s and p). The empty orbitals are cut to the natural ones with fillings over about 10⁻⁴, and MP2 adds the rest. The valence is correlated, with the outer core of groups 1 to 12 and the filled d shell of groups 13 and 14. It isn't extrapolated to a complete basis.", "shared_terms": "Every method's value includes the same spin–orbit shift, from two-component X2C with Boettger's screening, in a split-valence basis, with 30% exact and 70% non-collinear Slater exchange, whose spin part is scaled where a transition metal's spin would otherwise change. In tests that scaling itself lowered a state by up to 0.14 eV (2% of an ionisation energy), and which states had it isn't recorded. The shift can also miss much of a degenerate level's lowering, which matters most in small radicals of heavy metals. Adiabatic values and thresholds are for 0 K, with the same unscaled zero-point energies. Vertical ones have none. An affinity is positive where the anion lies below the neutral.", "neutrals_whose_search_was_refined_in_PBE0-D3(BJ)_in_dft": ["NEtMe"]}, "checks_against_measurements": ["On 24 measured vertical ionisation energies of transition metals' compounds (d⁰ and d¹⁰ halides and oxides, metallocenes and two carbonyls), ωB97M-V is off by a mean of 0.22 eV (2.3%), which passes the limit of 5% that was set beforehand, as do its trends. It had no case like this one, so this counts as unchecked.", "On 23 measured adiabatic ionisation energies of transition metals' compounds (small oxides, carbonyls, Cp compounds and three monofluorides), ωB97M-V is off by a mean of 0.22 eV (2.9%), which passes the limit of 5% that was set beforehand, as do its trends. It had no case like this one, so this counts as unchecked.", "On 36 measured adiabatic electron affinities of transition metals' compounds (mostly oxides and carbonyls, with only two halides), ωB97M-V is off by a mean of 0.20 eV (9.8%), which passes the limit of 12% that was set beforehand, as do its trends. It had no case like this one, so this counts as unchecked.", "On 14 measured vertical detachment energies (two thirds of them of metal halides' closed-shell anions), ωB97M-V is off by a mean of 0.13 eV (2.7%), but that is too few to judge. It gave no value for 1 more. Its mean signed error is -2.0%, and its largest is 0.22 eV. Its differences between related molecules are 17% off, and 5 of the 5 that are clearly not zero have the right sign. The other methods' mean errors are PBE0-D3(BJ) 11.1% on 14, r²SCAN-D4 15.0% on 14, B2GP-PLYP-D3(BJ) 5.4% on 14, CCSD(T) 1.2% on 14.", "On 16 measured thresholds of dissociative ionisation (of halomethanes, three hydrides and three carbonyls), ωB97M-V is off by a mean of 0.25 eV (2.1%), which passes the limit of 3% that was set beforehand, as do its trends. It had no case like this one, so this counts as unchecked.", "Vertical affinities and the other thresholds have no check of their own."], "check_of_the_search": "120 of these molecules, of up to 25 atoms, were drawn at random and calculated again from other starts, with twice the search. Of 63 main-group ones, 59 kept their ionisation energies and adiabatic affinity within 0.05 eV (about 0.5% of an ionisation energy), and in 1 a value changed by over 0.2 eV or only one search found the ion. Of 57 with a transition metal, 54 kept their ionisation energies and adiabatic affinity within 0.05 eV (about 0.5% of an ionisation energy), and in none a value changed by over 0.2 eV or only one search found the ion.", "check_in_a_second_code": "Psi4 1.11 repeated ωB97M-V's single points for 56 small molecules drawn at random, from its own first guess and with no search for the electronic state. Of 99 adiabatic ionisation energies and affinities, 88 agree within 0.02 eV (about 0.2% of an ionisation energy, or 1% of an affinity), and 9 differ by over 0.1 eV. In 8 of those Psi4's total energies are the higher, as they would be if it stopped in a higher state. The median difference is 0.3 meV. ", "doubts": ["Some of these results are doubtful; see the notes after them."], "ionisation": {"vertical_ionisation_energy": {"eV": {"ωB97M-V": 5.82, "PBE0-D3(BJ)": 5.94, "r²SCAN-D4": 5.98, "B2GP-PLYP-D3(BJ)": 5.86, "CCSD(T)": 5.96}, "agreement": "They agree on its sign, and span 0.16 eV (3% of ωB97M-V's).", "of_which_eV": {"spin–orbit": 0.0}}, "adiabatic_ionisation_energy": {"the_ion_is": "rearranged", "eV": {"ωB97M-V": 5.55, "PBE0-D3(BJ)": 5.64, "r²SCAN-D4": 5.69, "B2GP-PLYP-D3(BJ)": 5.59, "CCSD(T)": 5.61}, "agreement": "They agree on its sign, and span 0.14 eV (3% of ωB97M-V's).", "of_which_eV": {"zero-point": 0.04, "spin–orbit": 0.0}}, "the_ion's_relaxation_from_the_neutral's_structure_in_ωB97M-V_eV": -0.3, "the_orbital_that_is_emptied_in_ωB97M-V": {"percent_on": {"Ti 4s": 81, "Ti 3d": 10, "beyond the free atoms' filled and partly filled shells": 8}, "rms_radius_Å": 2.0, "without_that_electron_it_is_a": "triplet"}, "notes": ["Ti(NEtMe)⁺ has 1 new Ti–C contact at a bonding distance (2.37 Å).", "A spectrum is unlikely to show the adiabatic value, since that form is so unlike the neutral, and a barrier may lie between them.", "In the search's def2-SVP, the lowest form with the neutral's bonds is a quintet 1.7 eV higher, which may not be a minimum."]}, "attachment": {"vertical_electron_affinity": {"eV": {"ωB97M-V": 0.64, "PBE0-D3(BJ)": 0.45, "r²SCAN-D4": 0.38, "B2GP-PLYP-D3(BJ)": 0.53, "CCSD(T)": 0.73}, "agreement": "They agree on its sign, and span 0.35 eV (55% of ωB97M-V's).", "of_which_eV": {"spin–orbit": 0.0}}, "adiabatic_electron_affinity": {"eV": {"ωB97M-V": 0.76, "PBE0-D3(BJ)": 0.55, "r²SCAN-D4": 0.46, "B2GP-PLYP-D3(BJ)": 0.67, "CCSD(T)": 0.85}, "agreement": "They agree on its sign, and span 0.39 eV (51% of ωB97M-V's).", "of_which_eV": {"zero-point": 0.03, "spin–orbit": 0.0}}, "anion's_vertical_detachment_energy": {"eV": {"ωB97M-V": 0.8, "PBE0-D3(BJ)": 0.6, "r²SCAN-D4": 0.52, "B2GP-PLYP-D3(BJ)": 0.71, "CCSD(T)": 0.9}, "agreement": "They agree on its sign, and span 0.38 eV (48% of ωB97M-V's).", "of_which_eV": {"spin–orbit": 0.0}}, "the_ion's_relaxation_from_the_neutral's_structure_in_ωB97M-V_eV": -0.09, "the_extra_electron's_orbital_in_the_relaxed_anion_in_ωB97M-V": {"percent_on": {"Ti 4s": 77, "Ti 3d": 5, "beyond the free atoms' filled and partly filled shells": 17}, "rms_radius_Å": 2.7, "without_that_electron_it_is_a": "quartet"}}, "breaking": {"a_threshold_is": "The least energy that an electron has to bring, for two parts at rest in their lowest forms. An ion can appear later than that, since no barrier or rate of breaking is calculated, and attachment happens only at the molecule's resonances, which aren't calculated either. A negative threshold means that the step gives out energy. To break a bond into neutrals or an ion pair, an electron usually has to excite the molecule first, which can take several eV more than the energy given. Only the breaks that are listed were calculated, and another, such as one within a ligand or the loss of H2 or HX, may need less.", "breaks": [{"parts": [{"species": "Ti", "name": "titanium atom", "spins": {"Ti": "triplet", "Ti⁺": "quartet", "Ti⁻": "quartet"}, "in_ωB97M-V_eV": {"adiabatic ionisation energy": 6.6, "adiabatic electron affinity": 0.06}}, {"species": "NEtMe", "name": "ethylmethylaminyl radical", "spins": {"NEtMe": "doublet", "NEtMe⁺": "singlet", "NEtMe⁻": "singlet"}, "in_ωB97M-V_eV": {"adiabatic ionisation energy, to NEtMe⁺ (rearranged)": 5.19, "adiabatic electron affinity": 0.57}, "notes": ["NEtMe⁺ has 1 stretched or broken C–H bond (1.97 Å) and 1 new N–H contact at a bonding distance (1.02 Å).", "In the search's def2-SVP, the lowest form with the neutral's bonds is a triplet 3.6 eV higher, which may not be a minimum."]}], "thresholds": [{"bond dissociation energy at 0 K": "Ti(NEtMe) → Ti + NEtMe", "eV": {"ωB97M-V": 2.65, "PBE0-D3(BJ)": 3.08, "r²SCAN-D4": 3.46, "B2GP-PLYP-D3(BJ)": 2.72, "CCSD(T)": 2.83}, "agreement": "They agree on its sign, and span 0.81 eV (31% of ωB97M-V's).", "of_which_eV": {"zero-point": -0.09, "spin–orbit": 0.0}}, {"dissociative ionisation": "e⁻ + Ti(NEtMe) → Ti⁺ + NEtMe + 2 e⁻", "eV": {"ωB97M-V": 9.26, "PBE0-D3(BJ)": 9.49, "r²SCAN-D4": 9.57, "B2GP-PLYP-D3(BJ)": 9.54, "CCSD(T)": 9.91}, "agreement": "They agree on its sign, and span 0.65 eV (7% of ωB97M-V's).", "of_which_eV": {"zero-point": -0.09, "spin–orbit": 0.0}, "dissociation_energy_of_Ti(NEtMe)⁺_into_these_in_ωB97M-V_eV": 3.7}, {"dissociative ionisation": "e⁻ + Ti(NEtMe) → Ti + NEtMe⁺ (rearranged) + 2 e⁻", "eV": {"ωB97M-V": 7.85, "PBE0-D3(BJ)": 8.36, "r²SCAN-D4": 8.82, "B2GP-PLYP-D3(BJ)": 7.89, "CCSD(T)": 8.05}, "agreement": "They agree on its sign, and span 0.97 eV (12% of ωB97M-V's).", "of_which_eV": {"zero-point": 0.04, "spin–orbit": 0.0}, "dissociation_energy_of_Ti(NEtMe)⁺_into_these_in_ωB97M-V_eV": 2.29}, {"dissociative attachment": "e⁻ + Ti(NEtMe) → Ti⁻ + NEtMe", "eV": {"ωB97M-V": 2.6, "PBE0-D3(BJ)": 2.69, "r²SCAN-D4": 2.63, "B2GP-PLYP-D3(BJ)": 2.84, "CCSD(T)": 2.93}, "agreement": "They agree on its sign, and span 0.33 eV (13% of ωB97M-V's).", "of_which_eV": {"zero-point": -0.09, "spin–orbit": 0.0}, "dissociation_energy_of_Ti(NEtMe)⁻_into_these_in_ωB97M-V_eV": 3.36}, {"dissociative attachment": "e⁻ + Ti(NEtMe) → Ti + NEtMe⁻", "eV": {"ωB97M-V": 2.09, "PBE0-D3(BJ)": 2.59, "r²SCAN-D4": 2.96, "B2GP-PLYP-D3(BJ)": 2.15, "CCSD(T)": 2.2}, "agreement": "They agree on its sign, and span 0.87 eV (42% of ωB97M-V's).", "of_which_eV": {"zero-point": -0.17, "spin–orbit": 0.0}, "dissociation_energy_of_Ti(NEtMe)⁻_into_these_in_ωB97M-V_eV": 2.85}, {"ion pair": "e⁻ + Ti(NEtMe) → Ti⁻ + NEtMe⁺ (rearranged) + e⁻", "eV": {"ωB97M-V": 7.79, "PBE0-D3(BJ)": 7.97, "r²SCAN-D4": 7.99, "B2GP-PLYP-D3(BJ)": 8.01, "CCSD(T)": 8.15}, "agreement": "They agree on its sign, and span 0.36 eV (5% of ωB97M-V's).", "of_which_eV": {"zero-point": 0.04, "spin–orbit": 0.0}}]}], "notes": ["In ωB97M-V the lowest dissociative ionisation here is e⁻ + Ti(NEtMe) → Ti + NEtMe⁺ (rearranged) + 2 e⁻, at 7.85 eV. It's the lowest in the other methods too.", "Of the thresholds given, the lowest whose ion keeps its own bonds is e⁻ + Ti(NEtMe) → Ti⁺ + NEtMe + 2 e⁻, at 9.26 eV.", "In ωB97M-V the lowest dissociative attachment here is e⁻ + Ti(NEtMe) → Ti + NEtMe⁻, at 2.09 eV. Another is lower in r²SCAN-D4."]}, "structures": [{"species": "Ti(NEtMe)", "spin": "quartet", "⟨S²⟩_in_ωB97M-V": 3.76, "spins_relaxed": ["doublet", "quartet"], "electronic_energies_of_other_low_spins_over_this_one_eV": {"doublet": {"ωB97M-V": 0.13, "PBE0-D3(BJ)": 0.37, "r²SCAN-D4": 0.42, "B2GP-PLYP-D3(BJ)": 0.32, "note": "This is a mixture of spins (⟨S²⟩ is 1.31 in ωB97M-V), so the pure doublet's gap may differ much."}}, "starts_relaxed": {"by the learned potential": 50, "by DFT": 4}, "in_ωB97X-D3(BJ)": {"parts": [{"part": "Ti", "count": 1, "Hirshfeld_charge_e": 0.18, "Hirshfeld_spin": 2.91}, {"part": "NEtMe", "count": 1, "distances_Å": {"Ti–N": 1.93}, "Hirshfeld_charge_e": -0.18, "Hirshfeld_spin": 0.09}], "zero_point_energy_eV": 2.988, "atoms_Å": "Ti 0.000 0.000 0.000; C 0.733 1.472 2.685; C 1.953 1.477 1.771; N 1.674 0.810 0.516; C 2.820 0.800 -0.371; H -0.119 1.994 2.214; H 0.417 0.440 2.921; H 0.942 1.978 3.640; H 2.272 2.526 1.593; H 2.802 0.988 2.293; H 3.690 0.274 0.072; H 3.156 1.824 -0.636; H 2.574 0.284 -1.317"}}, {"species": "Ti(NEtMe)⁺", "spin": "triplet", "⟨S²⟩_in_ωB97M-V": 2.01, "spins_relaxed": ["singlet", "triplet", "quintet"], "electronic_energies_of_other_low_spins_over_this_one_eV": {"singlet": {"ωB97M-V": 0.38, "PBE0-D3(BJ)": 0.4, "r²SCAN-D4": 0.46, "B2GP-PLYP-D3(BJ)": 0.42, "note": "This is a mixture of spins (⟨S²⟩ is 0.98 in ωB97M-V), so the pure singlet's gap may differ much. It's probably about twice as large."}}, "starts_relaxed": {"by the learned potential": 32, "by DFT": 5}, "in_ωB97X-D3(BJ)": {"parts": [{"part": "Ti", "count": 1, "Hirshfeld_charge_e": 0.79, "Hirshfeld_spin": 1.95}, {"part": "NEtMe", "count": 1, "distances_Å": {"Ti–N": 1.858}, "Hirshfeld_charge_e": 0.21, "Hirshfeld_spin": 0.05}], "zero_point_energy_eV": 3.025, "atoms_Å": "Ti 0.000 0.000 0.000; C 0.716 1.136 1.955; C 2.016 1.228 1.147; N 1.766 0.564 -0.123; C 2.879 0.531 -1.055; H -0.130 1.669 1.449; H 0.434 0.075 2.176; H 0.775 1.609 2.944; H 2.291 2.289 1.008; H 2.835 0.743 1.709; H 3.745 0.002 -0.621; H 3.201 1.551 -1.325; H 2.588 0.009 -1.979"}}, {"species": "Ti(NEtMe)⁻", "spin": "triplet", "⟨S²⟩_in_ωB97M-V": 2.01, "spins_relaxed": ["singlet", "triplet", "quintet"], "electronic_energies_of_other_low_spins_over_this_one_eV": {"singlet": {"ωB97M-V": 0.42, "PBE0-D3(BJ)": 0.45, "r²SCAN-D4": 0.43, "B2GP-PLYP-D3(BJ)": 0.5, "note": "This is a mixture of spins (⟨S²⟩ is 1.00 in ωB97M-V), so the pure singlet's gap may differ much. It's probably about twice as large."}}, "starts_relaxed": {"by the learned potential": 42, "by DFT": 7}, "in_ωB97X-D3(BJ)": {"parts": [{"part": "Ti", "count": 1, "Hirshfeld_charge_e": -0.55, "Hirshfeld_spin": 1.96}, {"part": "NEtMe", "count": 1, "distances_Å": {"Ti–N": 1.995}, "Hirshfeld_charge_e": -0.45, "Hirshfeld_spin": 0.04}], "zero_point_energy_eV": 2.959, "atoms_Å": "Ti 0.000 0.000 0.000; C -1.325 2.762 2.705; C -0.087 2.384 1.877; N -0.364 1.883 0.551; C -0.865 2.896 -0.345; H -1.899 3.576 2.233; H -1.994 1.891 2.801; H -1.039 3.098 3.719; H 0.592 3.270 1.836; H 0.471 1.603 2.431; H -0.181 3.774 -0.420; H -1.865 3.295 -0.067; H -0.966 2.478 -1.363"}}], "notes_on_the_results": {"doubts": ["ωB97M-V is 0.66 eV from CCSD(T) for e⁻ + Ti(NEtMe) → Ti⁺ + NEtMe + 2 e⁻ (and over 0.35 eV for 1 more threshold), so the main value is unsure.", "The doublet of Ti(NEtMe) lies too close to its quartet to be sure of its spin.", "The methods disagree on the spin of Ti: the quintet is lower in r²SCAN-D4, by up to 0.37 eV. The relaxed Ti is taken as the triplet in every method."]}, "run_times": ["search over shapes, conformers and spins, with the learned potential OrbMol-v2 (13 atoms): 47 s on 4 vCPUs (AMD EPYC).", "ωB97X-D3(BJ) relaxations of a neutral species, with its vibrations, and its single points in four functionals and with spin–orbit coupling, and its ions at that structure, its Hartree–Fock orbitals and its dipole in small fields, in PySCF, 3 runs (1 to 13 atoms): 88 to 2,623 s each on 4 vCPUs (AMD EPYC).", "CCSD(T) in a quadruple-zeta basis, in PySCF, 6 runs (13 atoms): 1,181 to 2,175 s each on 16 vCPUs (AMD EPYC, Intel Xeon).", "search over the ions' shapes, conformers and spins, with the learned potential OrbMol-v2, 2 runs (12 to 13 atoms): 68 to 121 s each on 4 vCPUs (AMD EPYC).", "ωB97X-D3(BJ) relaxations of a cation, with its vibrations, and its single points in four functionals and with spin–orbit coupling, in PySCF, 3 runs (1 to 13 atoms): 30 to 1,059 s each on 4 vCPUs (AMD EPYC).", "ωB97X-D3(BJ) relaxations of an anion, with its vibrations, and its single points in four functionals and with spin–orbit coupling, in PySCF, 3 runs (1 to 13 atoms): 57 to 1,819 s each on 4 vCPUs (AMD EPYC).", "CCSD(T) in a quadruple-zeta basis, in PySCF, 3 runs (1 atoms): 13 to 30 s each on 4 vCPUs (AMD EPYC).", "CCSD(T) in a quadruple-zeta basis, in PySCF, 3 runs (12 atoms): 51 to 526 s each on 8 vCPUs (AMD EPYC)."]}